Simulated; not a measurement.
{"formula": "EuPd2Bi2", "space_group": "P4/nmm", "property": "band gap", "method": {"name": "HSE06, without phonons or spin–orbit coupling", "program": "dft", "known_error": "In our tests HSE06 closed several narrow gaps, of up to 0.3 eV, and an optical one of 0.75 eV. A zero can also be false where the real crystal has a lower symmetry."}, "notes": ["The run keeps the crystal's symmetry, so it could miss a gap that needs orbitals or charges to order.", "The remaining notes are on the crystal's structure and ground state.", "A real form can lie above another if it is made at high pressure or temperature. DFT can also misrank two forms, as r²SCAN puts rutile above anatase, and hcp Co above bcc.", "r²SCAN can make the volume of a compound of divalent Eu 5% too small.", "r²SCAN puts europium's filled 4f states too high, which often closes a gap."], "caution": "The crystal's structure or ground state is in some doubt; see the notes after the results.", "values": {"band_gap_eV": 0.0}, "structure": {"origin_choice": 2, "cell": {"a": 4.774, "c": 10.812}, "sites": [["Eu", "2c", 0.25, 0.25, 0.2351], ["Pd", "2a", 0.75, 0.25, 0], ["Pd", "2c", 0.25, 0.25, 0.6295], ["Bi", "2b", 0.75, 0.25, 0.5], ["Bi", "2c", 0.25, 0.25, 0.8745]], "relaxed_in": "r²SCAN+rVV10", "starting_structure": "a calculated one from the Materials Project"}, "ground_state": {"method": "r²SCAN+rVV10", "program": "dft", "energy_above_hull_meV_per_atom": 31, "band_gap_eV": 0.0, "band_gap_with_spin_orbit_eV": 0.0, "magnetic_order": "antiferromagnetic"}, "notes_on_the_results": {"notes": ["The remaining notes are on the crystal's structure and ground state.", "Another structure of this formula, one built by analogy with a form of SrPd₂Bi₂, in space group P2_1/m, lies 6 meV per atom below the crystal.", "Spin–orbit coupling takes the ground state's density of states at the Fermi level from 0.53 to 0.77 per eV per atom. So large a change may come from a sharp peak, and is then unreliable.", "r²SCAN+rVV10 can choose the wrong magnetic order in a metal."]}, "run_times": {"this_property": ["HSE06 single point with band energies, 2 runs (20 atoms, 32 k-points, bands at 11 k-points, spin-polarised): 18 to 21 min each on 32 vCPUs (AMD EPYC).", "PBEsol+U single point, 2 runs (20 atoms, 8 k-points, spin-polarised): 23 to 25 s each on 4 vCPUs (AMD EPYC).", "PBEsol+U search for the lowest filling of the orbitals (20 atoms, 8 k-points, spin-polarised, light settings): 49 s on 4 vCPUs (AMD EPYC).", "Together these used 21 vCPU-hours."]}}